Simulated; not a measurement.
{"formula": "MgZn2Ga3", "space_group": "R-3m", "property": "relaxed structure and formation energy", "method": {"name": "r²SCAN", "program": "dft", "known_error": "On alloys and other crystals with few anions or none in our tests, it missed measured formation enthalpies by 0.05 eV per atom and volumes by 1.5% on average. Its competing phases and elements may have used any of our builds. Put on one zero, their energies agreed within 0.13 meV per atom in nine of ten, but about one magnetic run in fifty ended in another state."}, "notes": ["The hull is built from a list of measured and predicted phases of these elements, in the same method. Most of those were relaxed by a learned potential and then loosely by DFT, which in a few left the potential's cell as it was.", "The states at the Fermi level are averaged over about 0.1 eV.", "A label such as Zn1 counts that element's sites, in the structure's order.", "The formation energy is relative to hcp Mg, hcp Zn and α-Ga.", "Our list of phases has no other structure of this formula, so none was compared."], "caution": "Some of these results are doubtful; see the notes after them.", "structure": {"cell": {"a": 5.424, "c": 24.568}, "sites": [["Mg", "6c", 0, 0, 0.1953], ["Zn", "3a", 0, 0, 0], ["Zn", "9e", 0.5, 0, 0], ["Ga", "18h", 0.1651, 0.8349, 0.5721]], "relaxed_in": "r²SCAN", "before_relaxation": {"source": "a calculated one from the Alexandria database", "space_group": "R-3m", "cell": {"a": 5.949, "c": 20.839}, "sites": [["Mg", "6c", 0, 0, 0.22], ["Zn", "3a", 0, 0, 0], ["Zn", "9e", 0.5, 0, 0], ["Ga", "18h", 0.162, 0.838, 0.5595]]}}, "values": {"formation_energy_eV_per_atom": 0.011, "energy_above_hull_meV_per_atom": 95, "cohesive_energy_eV_per_atom": 2.18, "band_gap_eV": 0.0, "states_at_fermi_level_per_eV_per_atom": 0.31, "unenhanced_sommerfeld_coefficient_mJ_per_K2_per_mol_of_atoms": 0.73, "density_g_per_cm3": 5.8, "volume_Å3_per_atom": 17.39, "magnetic_order": "none", "dimensions_of_bonding": 3, "is_polar": false, "nearest_neighbours_Å": {"Ga–Ga": 2.69, "Zn–Zn": 2.71, "Mg–Ga": 2.91}, "neighbours": {"Mg": "9 Ga (6 at 2.91 and 3 at 2.94 Å) and 3 Mg at 3.43 Å", "Zn1": "6 Zn at 2.71 Å and 6 Ga at 2.81 Å [cuboctahedron]", "Zn2": "6 Zn at 2.71 Å and 4 Ga at 2.80 Å", "Ga": "4 Ga (2 at 2.69 and 2 at 2.74 Å), 3 Zn (2 at 2.80 and 1 at 2.81 Å) and 3 Mg (2 at 2.91 and 1 at 2.94 Å)"}, "shortest_distances_of_other_pairs_Å": {"Mg–Zn": 3.73}, "lowest_mixture_of_other_formulas": [{"formula": "Mg2Zn11", "space_group": "Pm-3", "share_of_atoms": 0.394, "formation_energy_eV_per_atom": -0.084, "structure_is_from": "the Materials Project"}, {"formula": "Mg2Ga5", "space_group": "I4/mmm", "share_of_atoms": 0.371, "formation_energy_eV_per_atom": -0.137, "structure_is_from": "the Materials Project"}, {"formula": "Ga", "share_of_atoms": 0.235}], "energy_above_that_mixture_meV_per_atom": 95}, "notes_on_the_results": {"notes": ["DFT reaches this structure both by itself and after a learned potential has taken the relaxation's first steps. No distortion of lower symmetry was looked for, except any that an order of spins or orbitals brings, so the crystal may be unstable against one.", "The crystal's relaxation moved far from the starting structure.", "No lower state came from starting with parallel spins."]}, "run_times": {"relaxation_and_ground_state": ["The learned potential PET-MAD, first guess at the structure, which DFT may not use (12 atoms): 13 s on 4 vCPUs (Intel Xeon).", "r²SCAN single point, 6 runs (12 atoms): from 8 s (196 k-points, light settings) to 20 s (50 k-points, spin-polarised) on 4 vCPUs, summing to 88 s.", "r²SCAN relaxation, 2 runs (12 atoms): 7 s (196 k-points, 4 steps) and 9 s (500 k-points, 5 steps) on 16 vCPUs (AMD EPYC).", "r²SCAN relaxation, 2 runs (12 atoms, 108 k-points): 8 s (2 steps) and 23 s (8 steps) on 4 vCPUs.", "r²SCAN single point with band energies (12 atoms, 242 k-points, bands at 150 k-points): 12 s on 16 vCPUs (AMD EPYC).", "Together these used 16 vCPU-minutes."]}}